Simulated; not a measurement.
{"formula": "CaHfBr6", "space_group": "P-31m", "property": "electric field gradients and quadrupole couplings", "method": {"name": "r²SCAN+rVV10", "program": "dft", "known_error": "In our tests on 74 crystals, 83 quadrupole couplings of various elements lay typically 10% from the measured ones, and within 25% four times in five, though small ones can be far off."}, "notes": ["The gradients are for atoms at rest. Vzz is the tensor's principal value of largest size. A coupling is the size of eQVzz/h, for the isotope's tabulated quadrupole moment Q (Stone, IAEA, INDC(NDS)-0833, 2021).", "Spin–orbit coupling is left out, which can move the gradients at and beside Hf. In our tests it moved some heavy elements' by next to nothing, and Bi's in Bi₂Se₃ by over half.", "The remaining notes are on the crystal's structure and ground state.", "The gap of a halide in r²SCAN+rVV10 is typically 25 to 35% too narrow, by our tests."], "caution": "Some of these results are doubtful; see the notes after them.", "structure": {"cell": {"a": 6.662, "c": 7.069}, "sites": [["Ca", "1a", 0, 0, 0], ["Hf", "1b", 0, 0, 0.5], ["Br", "6k", 0.3165, 0, 0.2803]], "relaxed_in": "r²SCAN+rVV10", "starting_structure": "a calculated one, made by putting other elements into a structure from the Materials Project or the Crystallography Open Database and relaxing it with the learned potential PET-OMat"}, "values": {"sites": {"Ca": {"Vzz_1e21_V_per_m2": -2.02, "asymmetry": 0.0, "isotope": "43Ca", "quadrupole_coupling_size_MHz": 2.0, "highest_NQR_line_MHz": 0.428}, "Hf": {"Vzz_1e21_V_per_m2": -3.62, "asymmetry": 0.0, "isotope": "177Hf", "quadrupole_coupling_size_MHz": 295, "highest_NQR_line_MHz": 63.2}, "Br": {"Vzz_1e21_V_per_m2": 14.1, "asymmetry": 0.93, "Vzz_axis": "towards a neighbouring Hf", "isotope": "79Br", "quadrupole_coupling_size_MHz": 105, "highest_NQR_line_MHz": 59.7}}}, "ground_state": {"method": "r²SCAN+rVV10", "program": "dft", "energy_above_hull_meV_per_atom": 43, "magnetic_order": "none"}, "notes_on_the_results": {"notes": ["By Löwdin's projections, Br's p orbital along the axis of Vzz holds 1.71 electrons, and the two across it 1.83 each on average. These counts move charge from anions to cations, so they compare only between sites with like neighbours, and to about 0.03 electron. In our tests an imbalance of under 0.2 electron followed the gradient poorly.", "Where the asymmetry is near 1, Vzz's sign and axis say little."]}, "run_times": {"this_property": ["r²SCAN+rVV10 single point with electric field gradients (8 atoms, 150 k-points): 24 s on 4 vCPUs (Intel Xeon).", "r²SCAN+rVV10 single point (8 atoms, 150 k-points): 27 s on 4 vCPUs (Intel Xeon).", "Together these used 3.4 vCPU-minutes."]}}